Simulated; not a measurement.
{"formula": "YSi2", "space_group": "P6/mmm", "property": "orbital make-up of the electronic states", "method": {"name": "r²SCAN, with Löwdin's projections of the states", "program": "our DFT code", "known_error": "In our tests on 61 crystals, our DFT code and VASP agreed within 0.05 eV on a centre and 1 point on a share nine times in ten, but another choice of orbitals often changes a share by 10 to 60% of itself, and typically moves a centre by 0.1 eV, or by 0.3 for an early metal's d and 0.7 for a metal's p."}, "notes": ["Our DFT code projects the states on free atoms' orbitals, made orthogonal by Löwdin's method, and our own script averages over energy, so counts and shares are approximate.", "A shell's centre is the mean energy of the middle 80% of its filled states, over all its element's atoms, and its marks are the means around their 10% and 90% points. Its count includes its share of the bonds, so a formally empty shell has one too.", "Energies are from the Fermi level, and states are counted down to −17 eV. A shell may have gaps between its marks, so its centre is a mean and needn't be a level. Weight in a distant band can pull a mark far out, and the centre too.", "Densities of states are of both spins, and are converged to about 5%, except beside narrow peaks and in dips. Those at the Fermi level are averaged over about 0.1 eV, so beside a steep edge they take in its tail.", "The rest of the states lies in shells that aren't named, such as most elements' outer s, or in no orbital, as between the atoms. Most metals' empty p shells aren't projected on, so their neighbours' counts and shares take in part of that weight.", "The d shell of Y is wide enough to take in part of the neighbours' states, so its weight in the filled states and at the Fermi level can be too high.", "The remaining notes are on the crystal's structure and ground state.", "A real form can lie above another if it is made at high pressure or temperature. DFT can also misrank two forms, as r²SCAN puts rutile above anatase, and hcp Co above bcc."], "structure": {"cell": {"a": 4.066, "c": 4.002}, "sites": [["Y", "1a", 0, 0, 0], ["Si", "2d", "1/3", "2/3", 0.5]], "relaxed_in": "r²SCAN", "starting_structure": "a calculated one from the Materials Project"}, "values": {"filled_shells": {"Y 4d": {"electrons_per_atom": 2.3, "centre_eV": -2.98, "lower_mark_eV": -8.8, "upper_mark_eV": -0.5}, "Si 3p": {"electrons_per_atom": 2.9, "centre_eV": -4.42, "lower_mark_eV": -8.9, "upper_mark_eV": -1.3}}, "states_at_the_fermi_level_per_eV_per_atom": 0.61, "mean_states_per_eV_per_atom_in_ranges_from_the_fermi_level": {"−1.5 to 0 eV": 0.38, "−0.3 to 0 eV": 0.61, "0 to 0.3 eV": 0.53, "0 to 1.5 eV": 0.46}, "shares_at_the_fermi_level_percent": {"Si 3p": 39, "Y 4d": 35, "the rest": 25}, "states_at_the_fermi_level_per_eV_per_atom_of_its_element": {"Y 4d": 0.64, "Si 3p": 0.36}}, "ground_state": {"method": "r²SCAN", "program": "our DFT code", "energy_above_hull_meV_per_atom": 96, "magnetic_order": "none"}, "notes_on_the_results": {"notes": ["Within 1.5 eV of the Fermi level the density of states, per eV and atom and averaged over about 0.1 eV, is highest (0.65) at −0.05 eV. Within 1.5 eV of the Fermi level it is lowest (0.23) at −0.70 eV.", "The remaining notes are on the crystal's structure and ground state.", "Another structure of this formula, one from the Materials Project in space group I4_1/amd, lies 17 meV per atom below the crystal."]}, "run_times": {"this_property": ["Our DFT code, r²SCAN single point with density of states (3 atoms, 900 k-points, 5,776-point k-mesh for the density of states): 4 s on 4 vCPUs (AMD EPYC)."]}}